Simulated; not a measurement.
{"material": "amorphous CaZrO₃ on 4H-SiC", "family": "amorphous insulators on GaN and silicon carbide", "design": {"channel": "4H-SiC", "host": "Zr", "guest": "Ca", "share": 0.5, "nitrogen": 0}, "what": "one periodic stack of amorphous CaZrO₃ and 4H-SiC(0001), with two interfaces", "formula": "Ca19Zr19C120H24O69Si120", "method": "Quenched from the melt with the learned potential PET-MAD, and partly relaxed in r²SCAN with the channel's inner planes held. The barriers use this stack's line-up, HSE06 edges for the channel, and dielectric-dependent PBE0 edges for the vibrating glass. The channel is two mirrored halves, whose backs are capped with hydrogen and face each other across a gap.", "check_against_measurements": {"summary": "Barriers for holes were compared with 18 photoemission values from three groups, mostly of simple oxides on GaN. A change of insulator within one group's values was 0.63 eV off, against 1.03 eV for predicting no change, but among the metal oxides alone it was hardly better than predicting no change. Barriers for electrons failed the same check (1.6 eV off, no better than no change), and oxynitrides, the interface's own dipole and the other properties are unchecked.", "properties": {"barrier for holes": {"bar": "missed, with an error in a change of 0.63 eV, where 0.5 was allowed and predicting no change gives 1.03", "least_change_taken_as_resolved": "0.65 eV"}}, "failed": {"barrier for electrons": "an error in a change of 1.63 eV, against a bar of 0.50 and 1.60 for predicting no change"}}, "known_limit": "Against 12 measured cases on GaN and SiC, ten of this method's conduction edges were within about 0.8 eV, as often high as low. MgO's was about 3 eV too low, and that of an oxide of Al and Ti 1.5 eV too high. So a change in the barrier for electrons between insulators was no better than predicting none.", "caveats": ["By our own rule, a cell is partly crystallised if its cations' strongest Bragg peak is over half a perfect crystal's. Glassy ones have 0.15 to 0.4 of it, and some lie between.", "The hybrid's gaps of these glasses can miss those of real films by about 2 eV either way. Silica's is 9.9 eV against a measured 8.9 (Afanas'ev and Stesmans, 2000), and MgO's barriers on GaN are 2.3 eV for holes and 0.1 for electrons, against a measured 1.2 and 2.8 (Supardan and colleagues, 2019)."], "quench_ps": 13.8, "partly_crystallised": false, "strongest_bragg_peak_of_the_cations": 0.322, "barriers_ev": {"electrons": -0.038, "holes": 2.753}, "r2scan_gap_at_one_k_point_ev": 1.808, "largest_force_left_ev_angstrom": 0.075, "structure_from_learned_potential": {"lattice_angstrom": [[9.228, 5.328, 0.0], [-9.228, 5.328, 0.0], [0.0, 0.0, 44.944]], "sites_fractional": [["Si", 0.9996, 0.5005, 0.6096], ["Si", 0.1684, 0.8361, 0.6097], ["Si", 0.0035, 0.0031, 0.6103], ["Si", 0.1666, 0.3372, 0.6111], ["Si", 0.3301, 0.667, 0.6109], ["Si", 0.3362, 0.1705, 0.6111], ["Si", 0.4996, 0.5025, 0.61], ["Si", 0.6666, 0.8384, 0.6099], ["Si", 0.503, 0.0044, 0.6114], ["Si", 0.6665, 0.3352, 0.6098], ["Si", 0.833, 0.6671, 0.6119], ["Si", 0.8336, 0.1658, 0.6113], ["C", 0.1658, 0.6675, 0.5957], ["C", 0.3369, 0.0043, 0.5966], ["C", 0.17, 0.1715, 0.5968], ["C", 0.3322, 0.5021, 0.5964], ["C", 0.4978, 0.8355, 0.5969], ["C", 0.5007, 0.3358, 0.5959], ["C", 0.668, 0.6701, 0.5969], ["C", 0.835, 0.0021, 0.5961], ["C", 0.6683, 0.1683, 0.5967], ["C", 0.833, 0.5019, 0.5965], ["C", 0.999, 0.8333, 0.5965], ["C", 0.9992, 0.3329, 0.5965], ["Si", 0.1666, 0.6667, 0.5539], ["Si", 0.3344, 0.0011, 0.5542], ["Si", 0.1676, 0.1679, 0.5543], ["Si", 0.3328, 0.5002, 0.5541], ["Si", 0.4991, 0.8337, 0.5543], ["Si", 0.4998, 0.3335, 0.554], ["Si", 0.6674, 0.6675, 0.5543], ["Si", 0.8337, 0.0004, 0.5541], ["Si", 0.6669, 0.1666, 0.5542], ["Si", 0.8332, 0.5007, 0.5541], ["Si", 0.9992, 0.8329, 0.5543], ["Si", 0.9997, 0.3328, 0.5542], ["C", 0.1667, 0.5, 0.5398], ["C", 0.3333, 0.8333, 0.5398], ["C", 0.1667, 1.0, 0.5398], ["C", 0.3333, 0.3333, 0.5398], ["C", 0.5, 0.6667, 0.5398], ["C", 0.5, 0.1667, 0.5398], ["C", 0.6667, 0.5, 0.5398], ["C", 0.8333, 0.8333, 0.5398], ["C", 0.6667, 1.0, 0.5398], ["C", 0.8333, 0.3333, 0.5398], ["C", 0.0, 0.6667, 0.5398], ["C", 0.0, 0.1667, 0.5398], ["Si", 0.1667, 0.5, 0.4977], ["Si", 0.3333, 0.8333, 0.4977], ["Si", 0.1667, 1.0, 0.4977], ["Si", 0.3333, 0.3333, 0.4977], ["Si", 0.5, 0.6667, 0.4977], ["Si", 0.5, 0.1667, 0.4977], ["Si", 0.6667, 0.5, 0.4977], ["Si", 0.8333, 0.8333, 0.4977], ["Si", 0.6667, 1.0, 0.4977], ["Si", 0.8333, 0.3333, 0.4977], ["Si", 0.0, 0.6667, 0.4977], ["Si", 0.0, 0.1667, 0.4977], ["C", 0.1667, 0.6667, 0.4837], ["C", 0.3333, 0.0, 0.4837], ["C", 0.1667, 0.1667, 0.4837], ["C", 0.3333, 0.5, 0.4837], ["C", 0.5, 0.8333, 0.4837], ["C", 0.5, 0.3333, 0.4837], ["C", 0.6667, 0.6667, 0.4837], ["C", 0.8333, 0.0, 0.4837], ["C", 0.6667, 0.1667, 0.4837], ["C", 0.8333, 0.5, 0.4837], ["C", 0.0, 0.8333, 0.4837], ["C", 0.0, 0.3333, 0.4837], ["Si", 0.1667, 0.6667, 0.4417], ["Si", 0.3333, 0.0, 0.4417], ["Si", 0.1667, 0.1667, 0.4417], ["Si", 0.3333, 0.5, 0.4417], ["Si", 0.5, 0.8333, 0.4417], ["Si", 0.5, 0.3333, 0.4417], ["Si", 0.6667, 0.6667, 0.4417], ["Si", 0.8333, 0.0, 0.4417], ["Si", 0.6667, 0.1667, 0.4417], ["Si", 0.8333, 0.5, 0.4417], ["Si", 0.0, 0.8333, 0.4417], ["Si", 0.0, 0.3333, 0.4417], ["C", 1.0, 0.5, 0.4278], ["C", 0.1667, 0.8333, 0.4278], ["C", 0.0, 0.0, 0.4278], ["C", 0.1667, 0.3333, 0.4278], ["C", 0.3333, 0.6667, 0.4278], ["C", 0.3333, 0.1667, 0.4278], ["C", 0.5, 0.5, 0.4278], ["C", 0.6667, 0.8333, 0.4278], ["C", 0.5, 1.0, 0.4278], ["C", 0.6667, 0.3333, 0.4278], ["C", 0.8333, 0.6667, 0.4278], ["C", 0.8333, 0.1667, 0.4278], ["Si", 1.0, 0.5, 0.3857], ["Si", 0.1667, 0.8333, 0.3857], ["Si", 0.0, 0.0, 0.3857], ["Si", 0.1667, 0.3333, 0.3857], ["Si", 0.3333, 0.6667, 0.3857], ["Si", 0.3333, 0.1667, 0.3857], ["Si", 0.5, 0.5, 0.3857], ["Si", 0.6667, 0.8333, 0.3857], ["Si", 0.5, 1.0, 0.3857], ["Si", 0.6667, 0.3333, 0.3857], ["Si", 0.8333, 0.6667, 0.3857], ["Si", 0.8333, 0.1667, 0.3857], ["C", 0.1667, 0.6667, 0.3716], ["C", 0.3333, 0.0, 0.3716], ["C", 0.1667, 0.1667, 0.3716], ["C", 0.3333, 0.5, 0.3716], ["C", 0.5, 0.8333, 0.3716], ["C", 0.5, 0.3333, 0.3716], ["C", 0.6667, 0.6667, 0.3716], ["C", 0.8333, 0.0, 0.3716], ["C", 0.6667, 0.1667, 0.3716], ["C", 0.8333, 0.5, 0.3716], ["C", 0.0, 0.8333, 0.3716], ["C", 0.0, 0.3333, 0.3716], ["H", 0.1667, 0.6667, 0.3478], ["H", 0.3333, 0.0, 0.3478], ["H", 0.1667, 0.1667, 0.3478], ["H", 0.3333, 0.5, 0.3478], ["H", 0.5, 0.8333, 0.3478], ["H", 0.5, 0.3333, 0.3478], ["H", 0.6667, 0.6667, 0.3478], ["H", 0.8333, 0.0, 0.3478], ["H", 0.6667, 0.1667, 0.3478], ["H", 0.8333, 0.5, 0.3478], ["H", 0.0, 0.8333, 0.3478], ["H", 0.0, 0.3333, 0.3478], ["Si", 0.9975, 0.5015, 0.0001], ["Si", 0.1622, 0.8342, 0.9998], ["Si", 0.9966, 0.0012, 0.0003], ["Si", 0.1633, 0.3341, 0.9985], ["Si", 0.327, 0.6665, 0.9988], ["Si", 0.3306, 0.1665, 0.9999], ["Si", 0.5018, 0.5026, 0.9984], ["Si", 0.6689, 0.8391, 0.9983], ["Si", 0.4981, 0.003, 0.0005], ["Si", 0.6635, 0.3365, 0.0022], ["Si", 0.8319, 0.6688, 0.0008], ["Si", 0.8294, 0.1713, 0.0014], ["C", 0.1638, 0.6691, 0.0139], ["C", 0.3301, 0.9997, 0.0139], ["C", 0.1644, 0.168, 0.0132], ["C", 0.3327, 0.5009, 0.0124], ["C", 0.498, 0.8344, 0.0125], ["C", 0.4961, 0.335, 0.014], ["C", 0.6654, 0.6694, 0.0133], ["C", 0.8324, 0.0043, 0.014], ["C", 0.6626, 0.1687, 0.015], ["C", 0.8316, 0.5023, 0.0145], ["C", 0.9978, 0.8351, 0.0141], ["C", 0.9992, 0.3354, 0.0141], ["Si", 0.1664, 0.6673, 0.0558], ["Si", 0.3327, 0.9996, 0.056], ["Si", 0.1662, 0.1672, 0.0556], ["Si", 0.3334, 0.5001, 0.0552], ["Si", 0.4996, 0.8332, 0.0553], ["Si", 0.4989, 0.3339, 0.056], ["Si", 0.666, 0.667, 0.0556], ["Si", 0.8332, 0.0005, 0.056], ["Si", 0.6658, 0.1667, 0.0566], ["Si", 0.8333, 0.5006, 0.0563], ["Si", 0.9997, 0.8336, 0.0561], ["Si", 0.0004, 0.3338, 0.056], ["C", 0.1667, 0.5, 0.0699], ["C", 0.3333, 0.8333, 0.0699], ["C", 0.1667, 1.0, 0.0699], ["C", 0.3333, 0.3333, 0.0699], ["C", 0.5, 0.6667, 0.0699], ["C", 0.5, 0.1667, 0.0699], ["C", 0.6667, 0.5, 0.0699], ["C", 0.8333, 0.8333, 0.0699], ["C", 0.6667, 1.0, 0.0699], ["C", 0.8333, 0.3333, 0.0699], ["C", 0.0, 0.6667, 0.0699], ["C", 0.0, 0.1667, 0.0699], ["Si", 0.1667, 0.5, 0.112], ["Si", 0.3333, 0.8333, 0.112], ["Si", 0.1667, 1.0, 0.112], ["Si", 0.3333, 0.3333, 0.112], ["Si", 0.5, 0.6667, 0.112], ["Si", 0.5, 0.1667, 0.112], ["Si", 0.6667, 0.5, 0.112], ["Si", 0.8333, 0.8333, 0.112], ["Si", 0.6667, 1.0, 0.112], ["Si", 0.8333, 0.3333, 0.112], ["Si", 0.0, 0.6667, 0.112], ["Si", 0.0, 0.1667, 0.112], ["C", 0.1667, 0.6667, 0.1261], ["C", 0.3333, 0.0, 0.1261], ["C", 0.1667, 0.1667, 0.1261], ["C", 0.3333, 0.5, 0.1261], ["C", 0.5, 0.8333, 0.1261], ["C", 0.5, 0.3333, 0.1261], ["C", 0.6667, 0.6667, 0.1261], ["C", 0.8333, 0.0, 0.1261], ["C", 0.6667, 0.1667, 0.1261], ["C", 0.8333, 0.5, 0.1261], ["C", 0.0, 0.8333, 0.1261], ["C", 0.0, 0.3333, 0.1261], ["Si", 0.1667, 0.6667, 0.1681], ["Si", 0.3333, 0.0, 0.1681], ["Si", 0.1667, 0.1667, 0.1681], ["Si", 0.3333, 0.5, 0.1681], ["Si", 0.5, 0.8333, 0.1681], ["Si", 0.5, 0.3333, 0.1681], ["Si", 0.6667, 0.6667, 0.1681], ["Si", 0.8333, 0.0, 0.1681], ["Si", 0.6667, 0.1667, 0.1681], ["Si", 0.8333, 0.5, 0.1681], ["Si", 0.0, 0.8333, 0.1681], ["Si", 0.0, 0.3333, 0.1681], ["C", 1.0, 0.5, 0.182], ["C", 0.1667, 0.8333, 0.182], ["C", 0.0, 0.0, 0.182], ["C", 0.1667, 0.3333, 0.182], ["C", 0.3333, 0.6667, 0.182], ["C", 0.3333, 0.1667, 0.182], ["C", 0.5, 0.5, 0.182], ["C", 0.6667, 0.8333, 0.182], ["C", 0.5, 1.0, 0.182], ["C", 0.6667, 0.3333, 0.182], ["C", 0.8333, 0.6667, 0.182], ["C", 0.8333, 0.1667, 0.182], ["Si", 1.0, 0.5, 0.2241], ["Si", 0.1667, 0.8333, 0.2241], ["Si", 0.0, 0.0, 0.2241], ["Si", 0.1667, 0.3333, 0.2241], ["Si", 0.3333, 0.6667, 0.2241], ["Si", 0.3333, 0.1667, 0.2241], ["Si", 0.5, 0.5, 0.2241], ["Si", 0.6667, 0.8333, 0.2241], ["Si", 0.5, 1.0, 0.2241], ["Si", 0.6667, 0.3333, 0.2241], ["Si", 0.8333, 0.6667, 0.2241], ["Si", 0.8333, 0.1667, 0.2241], ["C", 0.1667, 0.6667, 0.2381], ["C", 0.3333, 0.0, 0.2381], ["C", 0.1667, 0.1667, 0.2381], ["C", 0.3333, 0.5, 0.2381], ["C", 0.5, 0.8333, 0.2381], ["C", 0.5, 0.3333, 0.2381], ["C", 0.6667, 0.6667, 0.2381], ["C", 0.8333, 0.0, 0.2381], ["C", 0.6667, 0.1667, 0.2381], ["C", 0.8333, 0.5, 0.2381], ["C", 0.0, 0.8333, 0.2381], ["C", 0.0, 0.3333, 0.2381], ["H", 0.1667, 0.6667, 0.2619], ["H", 0.3333, 0.0, 0.2619], ["H", 0.1667, 0.1667, 0.2619], ["H", 0.3333, 0.5, 0.2619], ["H", 0.5, 0.8333, 0.2619], ["H", 0.5, 0.3333, 0.2619], ["H", 0.6667, 0.6667, 0.2619], ["H", 0.8333, 0.0, 0.2619], ["H", 0.6667, 0.1667, 0.2619], ["H", 0.8333, 0.5, 0.2619], ["H", 0.0, 0.8333, 0.2619], ["H", 0.0, 0.3333, 0.2619], ["O", 0.6745, 0.0505, 0.9068], ["Ca", 0.0034, 0.1583, 0.6781], ["O", 0.2216, 0.5987, 0.7629], ["Zr", 0.9776, 0.8438, 0.9329], ["O", 0.3525, 0.18, 0.6481], ["O", 0.9885, 0.3081, 0.9072], ["O", 0.7688, 0.3745, 0.9118], ["Ca", 0.3299, 0.8436, 0.6774], ["O", 0.5156, 0.0164, 0.6495], ["Zr", 0.699, 0.5017, 0.9322], ["O", 0.9966, 0.3535, 0.7053], ["O", 0.5045, 0.7472, 0.7916], ["O", 0.5347, 0.3591, 0.7033], ["O", 0.4837, 0.1753, 0.9123], ["Ca", 0.3439, 0.3579, 0.6785], ["O", 0.5561, 0.4654, 0.8999], ["O", 0.6589, 0.849, 0.6463], ["O", 0.8105, 0.1782, 0.9653], ["Ca", 0.3941, 0.5405, 0.865], ["Zr", 0.6837, 0.9963, 0.6806], ["O", 0.5185, 0.5029, 0.9611], ["O", 0.1657, 0.9986, 0.9135], ["O", 0.3477, 0.8657, 0.9016], ["Ca", 0.4469, 0.6949, 0.7386], ["O", 0.7975, 0.0571, 0.7277], ["O", 0.3192, 0.1797, 0.774], ["Ca", 0.092, 0.0505, 0.869], ["O", 0.163, 0.346, 0.6486], ["O", 0.5202, 0.8409, 0.7009], ["Zr", 0.7474, 0.7405, 0.8728], ["O", 0.9995, 0.4926, 0.646], ["O", 0.8667, 0.2472, 0.8435], ["O", 0.6572, 0.2437, 0.7702], ["O", 0.9874, 0.9895, 0.9635], ["O", 0.833, 0.892, 0.6928], ["O", 0.8975, 0.9258, 0.9012], ["Zr", 0.6953, 0.7281, 0.8019], ["Zr", 0.1694, 0.7298, 0.8663], ["Ca", 0.4637, 0.0849, 0.7991], ["O", 0.346, 0.036, 0.7066], ["O", 0.4985, 0.0199, 0.9634], ["Zr", 0.6705, 0.1911, 0.9355], ["O", 0.9996, 0.5003, 0.9643], ["Ca", 0.1476, 0.372, 0.7434], ["O", 0.086, 0.8473, 0.8553], ["O", 0.3062, 0.5145, 0.7063], ["O", 0.5869, 0.7731, 0.8864], ["Ca", 0.3354, 0.3231, 0.9288], ["Zr", 0.2333, 0.0772, 0.7355], ["O", 0.7465, 0.42, 0.856], ["Zr", 0.2978, 0.6703, 0.8033], ["Ca", 0.8166, 0.4098, 0.8081], ["O", 0.6808, 0.8493, 0.9626], ["Ca", 0.0152, 0.8434, 0.6737], ["O", 0.5017, 0.2938, 0.8213], ["O", 0.9447, 0.2922, 0.7721], ["O", 0.6074, 0.6114, 0.8403], ["O", 0.3634, 0.7485, 0.8498], ["Zr", 0.5215, 0.9302, 0.8761], ["O", 0.2523, 0.8356, 0.7989], ["O", 0.8295, 0.6593, 0.6494], ["Ca", 0.0403, 0.8672, 0.8063], ["O", 0.6645, 0.6932, 0.7454], ["Zr", 0.9141, 0.3938, 0.8736], ["O", 0.8365, 0.67, 0.9637], ["Zr", 0.1294, 0.484, 0.9326], ["O", 0.8278, 0.1506, 0.6481], ["O", 0.8099, 0.6292, 0.7928], ["O", 0.8332, 0.8679, 0.8377], ["O", 0.4973, 0.5038, 0.646], ["O", 0.1572, 0.3324, 0.9618], ["Ca", 0.9129, 0.129, 0.8088], ["O", 0.3298, 0.1585, 0.9636], ["O", 0.1162, 0.666, 0.6977], ["O", 0.0405, 0.8897, 0.7415], ["O", 0.5172, 0.0876, 0.8529], ["O", 0.1561, 0.8442, 0.9625], ["Zr", 0.3278, 0.9973, 0.9345], ["O", 0.018, 0.0121, 0.6461], ["Ca", 0.6452, 0.6754, 0.6745], ["Zr", 0.3065, 0.2828, 0.8161], ["O", 0.8408, 0.6691, 0.9062], ["O", 0.3265, 0.2769, 0.8633], ["O", 0.6735, 0.1786, 0.6985], ["O", 0.6622, 0.3309, 0.6465], ["O", 0.309, 0.6556, 0.9627], ["Zr", 0.8052, 0.2583, 0.7387], ["O", 0.1758, 0.8427, 0.6454], ["O", 0.1125, 0.1114, 0.82], ["O", 0.057, 0.5537, 0.8405], ["O", 0.2891, 0.4599, 0.8158], ["O", 0.3135, 0.659, 0.6476], ["Zr", 0.5127, 0.1954, 0.6772], ["O", 0.1676, 0.1933, 0.7159], ["O", 0.6623, 0.3427, 0.9655], ["O", 0.8402, 0.4691, 0.7322], ["Ca", 0.4988, 0.6971, 0.9346], ["Zr", 0.539, 0.2923, 0.8664], ["Ca", 0.8879, 0.0847, 0.9308], ["O", 0.0751, 0.5928, 0.9002], ["Ca", 0.0566, 0.6601, 0.7443], ["O", 0.3064, 0.5087, 0.9114], ["Zr", 0.1532, 0.5144, 0.6777], ["Ca", 0.638, 0.4474, 0.7489], ["O", 0.8447, 0.9233, 0.7824], ["Zr", 0.8365, 0.891, 0.7376], ["Ca", 0.8373, 0.4679, 0.6793]]}, "structure_after_r2scan": {"lattice_angstrom": [[9.228, 5.328, 0.0], [-9.228, 5.328, 0.0], [0.0, 0.0, 44.944]], "sites_fractional": [["Si", 0.0007, 0.4984, 0.6092], ["Si", 0.1688, 0.8337, 0.6091], ["Si", 0.0044, 0.0008, 0.6096], ["Si", 0.1674, 0.3345, 0.6104], ["Si", 0.3306, 0.6645, 0.6103], ["Si", 0.3368, 0.1681, 0.6103], ["Si", 0.5004, 0.5008, 0.6099], ["Si", 0.6673, 0.8352, 0.6098], ["Si", 0.5033, 0.0017, 0.6106], ["Si", 0.6671, 0.3327, 0.6092], ["Si", 0.8333, 0.6645, 0.6116], ["Si", 0.8341, 0.1631, 0.6108], ["C", 0.1664, 0.6656, 0.5954], ["C", 0.337, 0.0019, 0.5962], ["C", 0.1706, 0.1694, 0.5963], ["C", 0.3332, 0.5, 0.5961], ["C", 0.4987, 0.8331, 0.5967], ["C", 0.5016, 0.3343, 0.5957], ["C", 0.6685, 0.6679, 0.5967], ["C", 0.8353, 0.9994, 0.5959], ["C", 0.6689, 0.1662, 0.5963], ["C", 0.8339, 0.4997, 0.5964], ["C", 0.9996, 0.8312, 0.5962], ["C", 0.9997, 0.3308, 0.5963], ["Si", 0.1665, 0.6663, 0.5537], ["Si", 0.3344, 0.0006, 0.554], ["Si", 0.1678, 0.1676, 0.5541], ["Si", 0.3329, 0.4998, 0.554], ["Si", 0.4993, 0.8332, 0.5542], ["Si", 0.5, 0.3333, 0.5539], ["Si", 0.6675, 0.6671, 0.5543], ["Si", 0.8337, 0.9999, 0.554], ["Si", 0.667, 0.1662, 0.554], ["Si", 0.8334, 0.5003, 0.554], ["Si", 0.9991, 0.8323, 0.5541], ["Si", 0.9998, 0.3323, 0.5541], ["C", 0.1667, 0.5, 0.5398], ["C", 0.3333, 0.8333, 0.5398], ["C", 0.1667, 1.0, 0.5398], ["C", 0.3333, 0.3333, 0.5398], ["C", 0.5, 0.6667, 0.5398], ["C", 0.5, 0.1667, 0.5398], ["C", 0.6667, 0.5, 0.5398], ["C", 0.8333, 0.8333, 0.5398], ["C", 0.6667, 1.0, 0.5398], ["C", 0.8333, 0.3333, 0.5398], ["C", 0.0, 0.6667, 0.5398], ["C", 0.0, 0.1667, 0.5398], ["Si", 0.1667, 0.5, 0.4977], ["Si", 0.3333, 0.8333, 0.4977], ["Si", 0.1667, 1.0, 0.4977], ["Si", 0.3333, 0.3333, 0.4977], ["Si", 0.5, 0.6667, 0.4977], ["Si", 0.5, 0.1667, 0.4977], ["Si", 0.6667, 0.5, 0.4977], ["Si", 0.8333, 0.8333, 0.4977], ["Si", 0.6667, 1.0, 0.4977], ["Si", 0.8333, 0.3333, 0.4977], ["Si", 0.0, 0.6667, 0.4977], ["Si", 0.0, 0.1667, 0.4977], ["C", 0.1667, 0.6667, 0.4837], ["C", 0.3333, 0.0, 0.4837], ["C", 0.1667, 0.1667, 0.4837], ["C", 0.3333, 0.5, 0.4837], ["C", 0.5, 0.8333, 0.4837], ["C", 0.5, 0.3333, 0.4837], ["C", 0.6667, 0.6667, 0.4837], ["C", 0.8333, 0.0, 0.4837], ["C", 0.6667, 0.1667, 0.4837], ["C", 0.8333, 0.5, 0.4837], ["C", 0.0, 0.8333, 0.4837], ["C", 0.0, 0.3333, 0.4837], ["Si", 0.1667, 0.6667, 0.4417], ["Si", 0.3333, 0.0, 0.4417], ["Si", 0.1667, 0.1667, 0.4417], ["Si", 0.3333, 0.5, 0.4417], ["Si", 0.5, 0.8333, 0.4417], ["Si", 0.5, 0.3333, 0.4417], ["Si", 0.6667, 0.6667, 0.4417], ["Si", 0.8333, 0.0, 0.4417], ["Si", 0.6667, 0.1667, 0.4417], ["Si", 0.8333, 0.5, 0.4417], ["Si", 0.0, 0.8333, 0.4417], ["Si", 0.0, 0.3333, 0.4417], ["C", 1.0, 0.5, 0.4278], ["C", 0.1667, 0.8333, 0.4278], ["C", 0.0, 0.0, 0.4278], ["C", 0.1667, 0.3333, 0.4278], ["C", 0.3333, 0.6667, 0.4278], ["C", 0.3333, 0.1667, 0.4278], ["C", 0.5, 0.5, 0.4278], ["C", 0.6667, 0.8333, 0.4278], ["C", 0.5, 1.0, 0.4278], ["C", 0.6667, 0.3333, 0.4278], ["C", 0.8333, 0.6667, 0.4278], ["C", 0.8333, 0.1667, 0.4278], ["Si", 1.0, 0.5, 0.3857], ["Si", 0.1667, 0.8333, 0.3857], ["Si", 0.0, 0.0, 0.3857], ["Si", 0.1667, 0.3333, 0.3857], ["Si", 0.3333, 0.6667, 0.3857], ["Si", 0.3333, 0.1667, 0.3857], ["Si", 0.5, 0.5, 0.3857], ["Si", 0.6667, 0.8333, 0.3857], ["Si", 0.5, 1.0, 0.3857], ["Si", 0.6667, 0.3333, 0.3857], ["Si", 0.8333, 0.6667, 0.3857], ["Si", 0.8333, 0.1667, 0.3857], ["C", 0.1667, 0.6667, 0.3716], ["C", 0.3333, 0.0, 0.3716], ["C", 0.1667, 0.1667, 0.3716], ["C", 0.3333, 0.5, 0.3716], ["C", 0.5, 0.8333, 0.3716], ["C", 0.5, 0.3333, 0.3716], ["C", 0.6667, 0.6667, 0.3716], ["C", 0.8333, 0.0, 0.3716], ["C", 0.6667, 0.1667, 0.3716], ["C", 0.8333, 0.5, 0.3716], ["C", 0.0, 0.8333, 0.3716], ["C", 0.0, 0.3333, 0.3716], ["H", 0.1667, 0.6667, 0.3478], ["H", 0.3333, 0.0, 0.3478], ["H", 0.1667, 0.1667, 0.3478], ["H", 0.3333, 0.5, 0.3478], ["H", 0.5, 0.8333, 0.3478], ["H", 0.5, 0.3333, 0.3478], ["H", 0.6667, 0.6667, 0.3478], ["H", 0.8333, 0.0, 0.3478], ["H", 0.6667, 0.1667, 0.3478], ["H", 0.8333, 0.5, 0.3478], ["H", 0.0, 0.8333, 0.3478], ["H", 0.0, 0.3333, 0.3478], ["Si", 0.9975, 0.4991, 1.0], ["Si", 0.1632, 0.8318, 0.0002], ["Si", 0.998, 0.9989, 0.9997], ["Si", 0.1638, 0.332, 0.9982], ["Si", 0.3269, 0.6641, 0.9988], ["Si", 0.3307, 0.1639, 0.9992], ["Si", 0.5032, 0.5011, 0.9983], ["Si", 0.6697, 0.8362, 0.9981], ["Si", 0.4996, 0.9999, 0.0004], ["Si", 0.6643, 0.3334, 0.0021], ["Si", 0.8322, 0.666, 0.0011], ["Si", 0.8312, 0.1686, 0.0011], ["C", 0.1637, 0.6665, 0.0139], ["C", 0.3317, 0.9985, 0.0136], ["C", 0.1653, 0.1662, 0.0128], ["C", 0.3333, 0.499, 0.0121], ["C", 0.4984, 0.8318, 0.0124], ["C", 0.4965, 0.3323, 0.0136], ["C", 0.6662, 0.6675, 0.0134], ["C", 0.8336, 0.002, 0.0136], ["C", 0.6641, 0.1663, 0.0147], ["C", 0.8318, 0.4996, 0.0145], ["C", 0.9984, 0.8331, 0.014], ["C", 0.9998, 0.3336, 0.0138], ["Si", 0.1662, 0.6667, 0.0559], ["Si", 0.333, 0.9995, 0.0559], ["Si", 0.1663, 0.1668, 0.0555], ["Si", 0.3335, 0.4997, 0.0551], ["Si", 0.4996, 0.8327, 0.0553], ["Si", 0.4988, 0.3332, 0.0559], ["Si", 0.6661, 0.6667, 0.0556], ["Si", 0.8335, 0.0002, 0.0558], ["Si", 0.666, 0.1663, 0.0565], ["Si", 0.8333, 0.5, 0.0563], ["Si", 0.9997, 0.8333, 0.0561], ["Si", 0.0004, 0.3333, 0.0558], ["C", 0.1667, 0.5, 0.0699], ["C", 0.3333, 0.8333, 0.0699], ["C", 0.1667, 1.0, 0.0699], ["C", 0.3333, 0.3333, 0.0699], ["C", 0.5, 0.6667, 0.0699], ["C", 0.5, 0.1667, 0.0699], ["C", 0.6667, 0.5, 0.0699], ["C", 0.8333, 0.8333, 0.0699], ["C", 0.6667, 1.0, 0.0699], ["C", 0.8333, 0.3333, 0.0699], ["C", 0.0, 0.6667, 0.0699], ["C", 0.0, 0.1667, 0.0699], ["Si", 0.1667, 0.5, 0.112], ["Si", 0.3333, 0.8333, 0.112], ["Si", 0.1667, 1.0, 0.112], ["Si", 0.3333, 0.3333, 0.112], ["Si", 0.5, 0.6667, 0.112], ["Si", 0.5, 0.1667, 0.112], ["Si", 0.6667, 0.5, 0.112], ["Si", 0.8333, 0.8333, 0.112], ["Si", 0.6667, 1.0, 0.112], ["Si", 0.8333, 0.3333, 0.112], ["Si", 0.0, 0.6667, 0.112], ["Si", 0.0, 0.1667, 0.112], ["C", 0.1667, 0.6667, 0.1261], ["C", 0.3333, 0.0, 0.1261], ["C", 0.1667, 0.1667, 0.1261], ["C", 0.3333, 0.5, 0.1261], ["C", 0.5, 0.8333, 0.1261], ["C", 0.5, 0.3333, 0.1261], ["C", 0.6667, 0.6667, 0.1261], ["C", 0.8333, 0.0, 0.1261], ["C", 0.6667, 0.1667, 0.1261], ["C", 0.8333, 0.5, 0.1261], ["C", 0.0, 0.8333, 0.1261], ["C", 0.0, 0.3333, 0.1261], ["Si", 0.1667, 0.6667, 0.1681], ["Si", 0.3333, 0.0, 0.1681], ["Si", 0.1667, 0.1667, 0.1681], ["Si", 0.3333, 0.5, 0.1681], ["Si", 0.5, 0.8333, 0.1681], ["Si", 0.5, 0.3333, 0.1681], ["Si", 0.6667, 0.6667, 0.1681], ["Si", 0.8333, 0.0, 0.1681], ["Si", 0.6667, 0.1667, 0.1681], ["Si", 0.8333, 0.5, 0.1681], ["Si", 0.0, 0.8333, 0.1681], ["Si", 0.0, 0.3333, 0.1681], ["C", 1.0, 0.5, 0.182], ["C", 0.1667, 0.8333, 0.182], ["C", 0.0, 0.0, 0.182], ["C", 0.1667, 0.3333, 0.182], ["C", 0.3333, 0.6667, 0.182], ["C", 0.3333, 0.1667, 0.182], ["C", 0.5, 0.5, 0.182], ["C", 0.6667, 0.8333, 0.182], ["C", 0.5, 1.0, 0.182], ["C", 0.6667, 0.3333, 0.182], ["C", 0.8333, 0.6667, 0.182], ["C", 0.8333, 0.1667, 0.182], ["Si", 1.0, 0.5, 0.2241], ["Si", 0.1667, 0.8333, 0.2241], ["Si", 0.0, 0.0, 0.2241], ["Si", 0.1667, 0.3333, 0.2241], ["Si", 0.3333, 0.6667, 0.2241], ["Si", 0.3333, 0.1667, 0.2241], ["Si", 0.5, 0.5, 0.2241], ["Si", 0.6667, 0.8333, 0.2241], ["Si", 0.5, 1.0, 0.2241], ["Si", 0.6667, 0.3333, 0.2241], ["Si", 0.8333, 0.6667, 0.2241], ["Si", 0.8333, 0.1667, 0.2241], ["C", 0.1667, 0.6667, 0.2381], ["C", 0.3333, 0.0, 0.2381], ["C", 0.1667, 0.1667, 0.2381], ["C", 0.3333, 0.5, 0.2381], ["C", 0.5, 0.8333, 0.2381], ["C", 0.5, 0.3333, 0.2381], ["C", 0.6667, 0.6667, 0.2381], ["C", 0.8333, 0.0, 0.2381], ["C", 0.6667, 0.1667, 0.2381], ["C", 0.8333, 0.5, 0.2381], ["C", 0.0, 0.8333, 0.2381], ["C", 0.0, 0.3333, 0.2381], ["H", 0.1667, 0.6667, 0.2619], ["H", 0.3333, 0.0, 0.2619], ["H", 0.1667, 0.1667, 0.2619], ["H", 0.3333, 0.5, 0.2619], ["H", 0.5, 0.8333, 0.2619], ["H", 0.5, 0.3333, 0.2619], ["H", 0.6667, 0.6667, 0.2619], ["H", 0.8333, 0.0, 0.2619], ["H", 0.6667, 0.1667, 0.2619], ["H", 0.8333, 0.5, 0.2619], ["H", 0.0, 0.8333, 0.2619], ["H", 0.0, 0.3333, 0.2619], ["O", 0.6915, 0.052, 0.907], ["Ca", 0.0059, 0.1524, 0.6774], ["O", 0.2242, 0.5828, 0.763], ["Zr", 0.9808, 0.8329, 0.9337], ["O", 0.3541, 0.1763, 0.6473], ["O", 0.9955, 0.3117, 0.9059], ["O", 0.7646, 0.3663, 0.9108], ["Ca", 0.3298, 0.8389, 0.6766], ["O", 0.5152, 0.012, 0.6486], ["Zr", 0.7009, 0.4963, 0.9335], ["O", 0.9982, 0.3452, 0.704], ["O", 0.506, 0.7289, 0.7911], ["O", 0.5395, 0.3554, 0.7015], ["O", 0.4842, 0.1673, 0.9121], ["Ca", 0.3466, 0.3516, 0.6776], ["O", 0.5642, 0.4673, 0.8999], ["O", 0.661, 0.8432, 0.6462], ["O", 0.817, 0.1745, 0.9646], ["Ca", 0.3937, 0.5385, 0.8651], ["Zr", 0.6855, 0.9905, 0.68], ["O", 0.5214, 0.5014, 0.961], ["O", 0.1643, 0.9441, 0.909], ["O", 0.3723, 0.8594, 0.9037], ["Ca", 0.4484, 0.6894, 0.7376], ["O", 0.7913, 0.0466, 0.7271], ["O", 0.3172, 0.1658, 0.7754], ["Ca", 0.0978, 0.0312, 0.8685], ["O", 0.1651, 0.3412, 0.6479], ["O", 0.5183, 0.8361, 0.6997], ["Zr", 0.7467, 0.7199, 0.8743], ["O", 0.0024, 0.4905, 0.6457], ["O", 0.8726, 0.2595, 0.8408], ["O", 0.6524, 0.2264, 0.769], ["O", 0.995, 0.9882, 0.9628], ["O", 0.8414, 0.8951, 0.6921], ["O", 0.9061, 0.918, 0.9015], ["Zr", 0.6921, 0.7158, 0.8039], ["Zr", 0.1931, 0.7406, 0.8686], ["Ca", 0.4615, 0.0706, 0.7987], ["O", 0.3436, 0.0296, 0.7054], ["O", 0.5029, 0.0132, 0.9629], ["Zr", 0.6766, 0.1865, 0.9356], ["O", 0.9968, 0.4967, 0.9639], ["Ca", 0.1499, 0.3627, 0.7418], ["O", 0.1302, 0.8603, 0.8491], ["O", 0.3094, 0.5069, 0.7054], ["O", 0.5965, 0.7707, 0.8858], ["Ca", 0.3435, 0.3332, 0.93], ["Zr", 0.2348, 0.0667, 0.7359], ["O", 0.7572, 0.4317, 0.8566], ["Zr", 0.2958, 0.6596, 0.8033], ["Ca", 0.775, 0.387, 0.8082], ["O", 0.6816, 0.8444, 0.9625], ["Ca", 0.0161, 0.8397, 0.6728], ["O", 0.5136, 0.2867, 0.8218], ["O", 0.9484, 0.2777, 0.7696], ["O", 0.6028, 0.5979, 0.8417], ["O", 0.3809, 0.7613, 0.8486], ["Zr", 0.54, 0.9325, 0.8762], ["O", 0.2584, 0.8258, 0.7923], ["O", 0.8301, 0.6561, 0.649], ["Ca", 0.0504, 0.8765, 0.8038], ["O", 0.6658, 0.6857, 0.7366], ["Zr", 0.9268, 0.4024, 0.8723], ["O", 0.837, 0.6643, 0.964], ["Zr", 0.1313, 0.4856, 0.9329], ["O", 0.8285, 0.1464, 0.6476], ["O", 0.7704, 0.5945, 0.7891], ["O", 0.848, 0.8365, 0.8385], ["O", 0.4985, 0.5027, 0.6458], ["O", 0.1577, 0.3299, 0.9612], ["Ca", 0.9216, 0.1343, 0.8075], ["O", 0.3278, 0.1532, 0.9624], ["O", 0.1228, 0.6599, 0.6978], ["O", 0.0402, 0.8818, 0.7421], ["O", 0.5356, 0.0911, 0.8534], ["O", 0.1587, 0.8407, 0.9629], ["Zr", 0.3321, 0.9913, 0.9352], ["O", 0.0205, 0.0088, 0.6453], ["Ca", 0.6454, 0.6696, 0.6758], ["Zr", 0.3146, 0.2761, 0.8173], ["O", 0.8469, 0.6589, 0.907], ["O", 0.3352, 0.2681, 0.8638], ["O", 0.6774, 0.1761, 0.6973], ["O", 0.6629, 0.326, 0.6458], ["O", 0.3076, 0.6538, 0.9626], ["Zr", 0.8044, 0.2491, 0.738], ["O", 0.1764, 0.8384, 0.6448], ["O", 0.1147, 0.1095, 0.8206], ["O", 0.0933, 0.5629, 0.8421], ["O", 0.2958, 0.451, 0.8159], ["O", 0.3137, 0.655, 0.6469], ["Zr", 0.5135, 0.1888, 0.6761], ["O", 0.1698, 0.1824, 0.7158], ["O", 0.6636, 0.3359, 0.9652], ["O", 0.8443, 0.4619, 0.7318], ["Ca", 0.4984, 0.7117, 0.9339], ["Zr", 0.5483, 0.2903, 0.8677], ["Ca", 0.9029, 0.0877, 0.9301], ["O", 0.079, 0.5957, 0.9009], ["Ca", 0.0648, 0.6512, 0.7443], ["O", 0.3101, 0.5117, 0.9113], ["Zr", 0.1569, 0.5091, 0.6767], ["Ca", 0.6432, 0.4494, 0.7464], ["O", 0.8395, 0.9105, 0.783], ["Zr", 0.836, 0.8848, 0.7368], ["Ca", 0.8378, 0.4553, 0.6789]]}, "definitions": "The barrier for holes is the channel's valence edge less the insulator's, and that for electrons is the insulator's conduction edge less the channel's. By our own rule, the glass's valence edge passes over one filled level for every 20 anions, which in oxides usually puts it 0.2 to 0.7 eV under the highest, and with nitrogen can put it further. Its conduction edge passes over up to as many empty levels that are spread over fewer than ten atoms.", "run_times": ["r²SCAN and HSE06 on the channel's crystal (8 atoms): 8 s on 16 vCPUs (Intel Xeon).", "melt, quench and vibrations of the glass with PET-MAD, 6 runs (105 atoms): 1,659 to 1,747 s each on 4 vCPUs (AMD EPYC).", "r²SCAN relaxation of the glass in the DFT code, 6 runs (105 atoms): 138 to 1,186 s each on 16 vCPUs (AMD EPYC, Intel Xeon).", "levels of the glass in the DFT code, once with HSE06 and twice with dielectric-dependent PBE0, 6 runs (105 atoms): 215 to 471 s each on 16 vCPUs (AMD EPYC, Intel Xeon).", "melt and quench of the insulator on the channel with PET-MAD, 10 runs (275 atoms): 671 to 1,191 s each on 16 vCPUs (AMD EPYC, Intel Xeon).", "r²SCAN relaxation of the stack in the DFT code, 10 runs (371 atoms): 197 to 833 s each on 16 vCPUs (AMD EPYC, Intel Xeon)."]}